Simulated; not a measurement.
{"formula": "LiH4IO6·H2O", "space_group": "P-1", "property": "band gap", "method": {"name": "HSE06, without phonons or spin–orbit coupling, but for the values that name the coupling", "program": "dft"}, "notes": ["The change that spin–orbit coupling makes to the gap is from HSE06 made self-consistent with it."], "values": {"band_gap_eV": 4.7, "gap_type": "direct", "valence_top_at": "Γ", "conduction_bottom_at": "Γ", "least_direct_gap_eV": 4.7, "band_gap_with_spin_orbit_eV": 4.71, "least_direct_gap_with_spin_orbit_eV": 4.71}, "structure": {"cell": {"a": 5.538, "b": 5.683, "c": 9.536, "alpha": 101.06, "beta": 95.65, "gamma": 114.56}, "sites": [["Li", "2i", 0.2512, 0.2321, 0.0107], ["H", "2i", 0.139, 0.9168, 0.4171], ["H", "2i", 0.1777, 0.8604, 0.1464], ["H", "2i", 0.2164, 0.7633, -0.0109], ["H", "2i", 0.2014, 0.5445, 0.2832], ["H", "2i", 0.3136, 0.9514, 0.7348], ["H", "2i", 0.4466, 0.704, 0.5609], ["I", "2i", 0.3314, 0.3879, 0.7143], ["O", "2i", 0.0611, 0.7693, 0.3251], ["O", "2i", 0.1484, 0.8754, 0.0473], ["O", "2i", 0.2786, 0.428, 0.2372], ["O", "2i", 0.3229, 0.1099, 0.8043], ["O", "2i", 0.3356, 0.5634, 0.8934], ["O", "2i", 0.335, 0.1959, 0.5393], ["O", "2i", 0.3259, 0.6719, 0.6344]], "relaxed_in": "r²SCAN+rVV10", "starting_structure": "a measured one from the Crystallography Open Database"}, "ground_state": {"method": "r²SCAN+rVV10", "program": "dft", "energy_above_hull_meV_per_atom": 20, "band_gap_eV": 3.39, "band_gap_with_spin_orbit_eV": 3.39, "magnetic_order": "none"}, "notes_on_the_results": {"on_the_method": {"known_error": "In our tests on crystals other than halides to which it gave 4 to 6 eV, HSE06 missed 14 measured band gaps by 0.4 eV on average, nearly always too narrow, and 28 edges of absorption by as much, either way."}}, "run_times": {"this_property": ["HSE06 single point with band energies (30 atoms, 24 k-points, bands at 4 k-points): 26 s on 16 vCPUs (AMD EPYC).", "HSE06 single point (30 atoms, 18 k-points): 12 s on 16 vCPUs (AMD EPYC).", "HSE06+SOC single point (30 atoms, 18 k-points): 94 s on 16 vCPUs (AMD EPYC).", "Together these used 35 vCPU-minutes."]}}